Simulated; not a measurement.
{"formula": "TaOI2", "space_group": "C2/m", "property": "band gap", "method": {"name": "HSE06, without phonons or spin–orbit coupling, but for the values that name the coupling", "program": "dft", "known_error": "We have no test on such crystals, and in our tests on other compounds of early transition metals HSE06 was usually wider than the measured gap, mostly an edge of absorption, by 0.4 to 1.0 eV."}, "notes": ["HSE06's band edges were sought on its k-mesh, at points where the ground state's bands lie at or near their edges, and where its own levels pointed to a narrower gap. So a place that symmetry doesn't fix is usually taken from those bands, and is only rough.", "The change that spin–orbit coupling makes to the gap is from HSE06 made self-consistent with it.", "Coordinates of k are in the reciprocal axes of the conventional cell."], "values": {"band_gap_eV": 1.68, "gap_type": "indirect", "valence_top_at": "near k = (1, 0.11, 0)", "conduction_bottom_at": "zone-boundary point k = (1, 0, −0.5)", "least_direct_gap_eV": 1.86, "least_direct_gap_at": "zone-boundary point k = (1, 0, 0)", "band_gap_with_spin_orbit_eV": 1.63, "least_direct_gap_with_spin_orbit_eV": 1.78}, "structure": {"cell": {"a": 15.443, "b": 3.864, "c": 7.461, "beta": 105.29}, "sites": [["Ta", "4i", 0.0004, 0, 0.2945], ["O", "4i", 0.5007, 0, 0.2874], ["I", "4i", 0.1263, 0, 0.0679], ["I", "4i", 0.1547, 0, 0.5863]], "relaxed_in": "r²SCAN+rVV10", "starting_structure": "a measured one from the Crystallography Open Database"}, "ground_state": {"method": "r²SCAN+rVV10", "program": "dft", "energy_above_hull_meV_per_atom": 0, "band_gap_eV": 1.11, "band_gap_with_spin_orbit_eV": 1.07, "magnetic_order": "none"}, "run_times": {"this_property": ["HSE06 single point with band energies, 2 runs (8 atoms): 10 s (30 k-points, bands at 2 k-points) and 18 s (80 k-points, bands at 5 k-points) on 16 vCPUs (AMD EPYC).", "HSE06+SOC single point with band energies (8 atoms, 30 k-points, bands at 2 k-points): 97 s on 16 vCPUs (AMD EPYC 9R45).", "Together these used 33 vCPU-minutes."]}}